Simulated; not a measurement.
{"formula": "C11H15NO3", "space_group": "P-1", "property": "band gap", "method": {"name": "HSE06, without phonons or spin–orbit coupling, but for the values that name the coupling", "program": "dft", "known_error": "In our tests on crystals of molecules or rare-gas atoms, HSE06's gap was 2 to 4.6 eV narrower than our G₀W₀'s and 3.8 narrower than one measured band gap, though 0.3 above one edge of absorption."}, "notes": ["Coordinates of k are in the reciprocal axes of the conventional cell."], "values": {"band_gap_eV": 4.29, "gap_type": "indirect", "valence_top_at": "zone-boundary point k = (0, 0, 0.5)", "conduction_bottom_at": "zone-boundary point k = (0.5, 0, 0.5)", "least_direct_gap_eV": 4.35, "least_direct_gap_at": "zone-boundary point k = (0.5, 0, 0.5)", "band_gap_with_spin_orbit_eV": 4.29}, "structure": {"cell": {"a": 5.034, "b": 9.106, "c": 11.82, "alpha": 67.07, "beta": 83.5, "gamma": 85.73}, "sites": [["C", "2i", 0.0172, 0.2789, 0.1301], ["C", "2i", 0.0271, 0.7899, 0.5488], ["C", "2i", 0.079, 0.7455, 0.6756], ["C", "2i", 0.1588, 0.6296, 0.3358], ["C", "2i", 0.1616, 0.6649, 0.1981], ["C", "2i", 0.2109, 0.7799, 0.3556], ["C", "2i", 0.2289, 0.6436, 0.8637], ["C", "2i", 0.2905, 0.6597, 0.7408], ["C", "2i", 0.42, 0.7422, 0.1263], ["C", "2i", 0.4771, 0.849, 0.2885], ["C", "2i", 0.4732, 0.8887, 0.1515], ["H", "2i", 0.0319, 0.4195, 0.6148], ["H", "2i", -0.0078, 0.7463, 0.1617], ["H", "2i", 0.0507, 0.8705, 0.3241], ["H", "2i", 0.1339, 0.2645, 0.0525], ["H", "2i", 0.1309, 0.5555, 0.1845], ["H", "2i", 0.2757, 0.1481, 0.2689], ["H", "2i", 0.315, 0.5398, 0.3769], ["H", "2i", 0.3475, 0.5828, 0.9402], ["H", "2i", 0.3163, 0.9811, 0.1169], ["H", "2i", 0.3368, 0.0583, 0.8956], ["H", "2i", 0.4086, 0.7751, 0.0275], ["H", "2i", 0.3649, 0.242, 0.6743], ["H", "2i", 0.468, 0.6174, 0.7012], ["H", "2i", 0.3866, 0.0412, 0.6184], ["H", "2i", 0.4127, 0.3445, 0.8468], ["O", "2i", 0.1779, 0.1397, 0.4939], ["O", "2i", 0.2281, 0.741, 0.4852], ["O", "2i", 0.4695, 0.0103, 0.6953], ["N", "2i", 0.1058, 0.2185, 0.2437]], "relaxed_in": "r²SCAN+rVV10", "starting_structure": "a measured one from the Crystallography Open Database"}, "ground_state": {"method": "r²SCAN+rVV10", "program": "dft", "energy_above_hull_meV_per_atom": 146, "band_gap_eV": 3.52, "magnetic_order": "none"}, "notes_on_the_results": {"notes": ["Spin–orbit coupling doesn't change the gap in r²SCAN on this structure, and so is taken not to change HSE06's.", "The remaining notes are on the crystal's structure and ground state.", "Its volume ends 8% smaller than in the measured structure from which it began. The calculation leaves out thermal and zero-point expansion."]}, "run_times": {"this_property": ["HSE06 single point with band energies (60 atoms, 12 k-points, bands at 4 k-points): 21 s on 16 vCPUs (AMD EPYC).", "r²SCAN single point, 2 runs (60 atoms): 7 s (24 k-points) and 18 s (84 k-points) on 16 vCPUs (AMD EPYC).", "r²SCAN single point with band energies, 3 runs (60 atoms, 24 k-points): from 7 s (bands at 15 k-points) to 15 s (bands at 82 k-points) on 16 vCPUs (AMD EPYC), summing to 32 s.", "r²SCAN+SOC single point with band energies (60 atoms, 24 k-points, with a search for the band edges over many further k-points): 21 s on 16 vCPUs (AMD EPYC).", "Together these used 26 vCPU-minutes.", "Of these, the runs added for a study of the band edges with spin–orbit coupling (methods run: r²SCAN, r²SCAN+SOC) used 21 vCPU-minutes.", "A calculation may also rest on runs that weren't added for it."]}}